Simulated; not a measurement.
{"formula": "HfNbNi14", "space_group": "P4/mmm", "property": "plasma frequency and Fermi velocity", "method": {"name": "r²SCAN", "program": "The DFT code and BoltzTraP2 26.3.1", "known_error": "In our tests on 28 metals, its plasma frequencies missed the measured ones by 13% in the median and were mostly too high, most of all in the magnets Fe and FeSn, at 1.7 and 2.6 times the measured."}, "notes": ["BoltzTraP2 interpolated the bands from 200 irreducible k-points. The sums over the Fermi surface are at 300 K, without spin–orbit coupling. The plasma frequency is Drude's, unscreened. All electrons are taken to have one mean free path λ, which isn't calculated. Correlations that make electrons heavier are left out.", "These are the figures of the magnetic order that is given, and can change much with that order.", "The remaining notes are on the crystal's structure and ground state.", "r²SCAN can give a metal moments that are too large, or that the real one lacks, and can choose the wrong order."], "caution": "The crystal's structure or ground state is in some doubt; see the notes after the results.", "structure": {"cell": {"a": 5.087, "c": 7.09}, "sites": [["Hf", "1a", 0, 0, 0], ["Nb", "1c", 0.5, 0.5, 0], ["Ni", "1b", 0, 0, 0.5], ["Ni", "1d", 0.5, 0.5, 0.5], ["Ni", "2e", 0, 0.5, 0.5], ["Ni", "2f", 0, 0.5, 0], ["Ni", "8r", 0.2525, 0.2525, 0.2628]], "relaxed_in": "r²SCAN", "starting_structure": "a calculated one from the Alexandria database"}, "values": {"plasma_frequency_eV": 2.59, "rms_fermi_velocity_1e5_m_per_s": 2.09, "resistivity_times_mean_free_path_1e-16_ohm_m2": 21.1, "lowest_plasma_frequency_eV": 1.99, "highest_plasma_frequency_eV": 2.84, "resistivity_times_mean_free_path_along_best_axis_1e-16_ohm_m2": 18.9, "resistivity_times_mean_free_path_along_worst_axis_1e-16_ohm_m2": 27.6, "spin_polarisation_of_current_percent": 38}, "ground_state": {"method": "r²SCAN", "program": "dft", "energy_above_hull_meV_per_atom": 50, "magnetic_order": "ferromagnetic"}, "notes_on_the_results": {"notes": ["The plasma frequency is 2.84 eV in the ab plane and 1.99 along c, with a root mean square of 2.59.", "The resistivity times λ is 18.9 × 10⁻¹⁶ Ω m² in the ab plane and 27.6 along c, with a harmonic mean of 21.1.", "The mean plasma frequency is 2.15 eV for the majority spin and 1.45 eV for the minority spin, which add in squares. In these sums the two spins have 0.08 and 0.60 states per eV and atom, with root-mean-square velocities of 5.15 and 1.24 × 10⁵ m/s. With one relaxation time, the current's spin polarisation is 38%, in favour of the majority spin.", "The remaining notes are on the crystal's structure and ground state.", "A distortion to a lower symmetry shifts atoms by up to 0.01 Å, which is averaged out in the structure that is given."]}, "run_times": {"this_property": ["r²SCAN single point with band energies, 4 runs (16 atoms, 1,176 k-points, spin-polarised): from 50 s (bands at 80 k-points) to 1.8 min (bands at 200 k-points) on 16 vCPUs, summing to 5.1 min.", "BoltzTraP2, band interpolation and Boltzmann transport, 2 runs (16 atoms): 5 s (22 bands, 200 irreducible k-points) and 6 s (21 bands, 80 irreducible k-points) on 4 vCPUs (AMD EPYC).", "Together these used 82 vCPU-minutes."]}}